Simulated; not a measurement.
{"formula": "InIrO4", "space_group": "P2_1/c", "property": "Bader charges", "method": {"name": "r²SCAN, with Bader's analysis of the density", "program": "our DFT code", "known_error": "In our tests on over 100 crystals, our DFT code's and VASP's mean charges of an element differed by 0.01 e in the median, and by about 0.3 e at most, in perchlorates, where our DFT code's match a calculation with all the electrons."}, "notes": ["Sites are numbered by element in the order of the structure's list, and are given only where an element's atoms differ by 0.05 e or more.", "A Bader charge is not an oxidation state: in a salt it's usually smaller, and in an alloy it also counts how the atoms share the space.", "Our own script averages the atoms' charges, and gives any maximum of the density on a bond between two like atoms of a non-metal or metalloid to those atoms.", "Electrons between the atoms, as in an electride, count as an atom's unless the density has a maximum there.", "The values leave out spin–orbit coupling.", "The remaining notes are on the crystal's structure and ground state.", "Without a U, r²SCAN can turn an insulating oxide or halide with moments into a metal.", "The magnetic orders were compared without spin–orbit coupling, which is strong on Ir, and can change which is lowest.", "r²SCAN can give a metal moments that are too large, or that the real one lacks, and can choose the wrong order."], "caution": "The crystal's structure or ground state is in some doubt; see the notes after the results.", "values": {"mean_charges_e": {"In": 2.0, "Ir": 2.1, "O": -1.03}, "charges_of_unlike_sites_e": {"O1": -1.08, "O2": -0.97}, "mean_basin_volumes_Å3": {"In": 11.8, "Ir": 11.5, "O": 11.8}}, "structure": {"cell": {"a": 5.741, "b": 4.683, "c": 5.545, "beta": 108.92}, "sites": [["In", "2a", 0, 0, 0], ["Ir", "2d", 0.5, 0, 0.5], ["O", "4e", 0.1693, 0.1601, 0.3713], ["O", "4e", 0.3709, 0.7104, 0.6739]], "relaxed_in": "r²SCAN", "starting_structure": "a calculated one from the Open Quantum Materials Database"}, "ground_state": {"method": "r²SCAN", "program": "our DFT code", "energy_above_hull_meV_per_atom": 24, "magnetic_order": "antiferromagnetic"}, "notes_on_the_results": {"notes": ["The remaining notes are on the crystal's structure and ground state.", "By the formula's charges, its Ir has four 5d electrons, and in an octahedron spin–orbit coupling usually leaves such an ion with no moment (J = 0). So the real crystal may well have no moments on Ir, and no order of them. In our tests K₂OsBr₆ and Ba₂YIrO₆ kept their moments even with the coupling, though both are really non-magnetic (Warzanowski et al., doi:10.1103/PhysRevB.108.125120, 2023; and Hammerath et al., arXiv:1707.06027, 2017)."]}, "run_times": {"this_property": ["Our DFT code, r²SCAN single point with Bader charges (24 atoms, 324 k-points, spin-polarised): 94 s on 16 vCPUs (AMD EPYC)."]}}